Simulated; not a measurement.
{"formula": "AcNbO4", "space_group": "I4_1/a", "property": "effective masses", "method": {"name": "r²SCAN without spin–orbit coupling or phonons, as the bare bands' conductivity masses, averaged over each edge's carriers at 300 K", "program": "The DFT code and BoltzTraP2 26.3.1"}, "notes": ["A carrier's mass is the harmonic mean over directions.", "The distance to the next band is the least at one k-point, among the states within 0.1 eV of the edge.", "Spin–orbit coupling on its heavy atoms can change the masses markedly.", "Coordinates of k are in the reciprocal axes of the conventional cell.", "The remaining notes are on the crystal's structure and ground state.", "In a wide-gap oxide of Ti, V, Nb, Ta, Mo or W, the gap in r²SCAN is typically 0 to 15% below the measured edge of absorption, by our tests."], "caution": "Some of these results are doubtful; see the notes after them.", "structure": {"origin_choice": 2, "cell": {"a": 5.52, "c": 12.058}, "sites": [["Ac", "4a", 0, 0.25, 0.125], ["Nb", "4b", 0, 0.25, 0.625], ["O", "16f", 0.1499, 0.0082, 0.7082]], "relaxed_in": "r²SCAN", "starting_structure": "a calculated one, made by putting other elements into a structure from the Materials Project or the Crystallography Open Database and relaxing it with the learned potential PET-OMat"}, "values": {"electron_mass_mₑ": 3.5, "electron_masses_by_direction_mₑ": {"in the ab plane": 2.5, "along c": 14}, "electron_density_of_states_mass_mₑ": 11, "effective_density_of_conduction_states_at_300_K_per_cm3": 8.9e+20, "conduction_bottom_at": "near k = (0.41, 0.54, 0.11)", "distance_to_the_next_conduction_band_eV": 0.0, "hole_mass_mₑ": 3.3, "hole_masses_by_direction_mₑ": {"in the ab plane": 2.6, "along c": 8.5}, "hole_density_of_states_mass_mₑ": 12, "effective_density_of_valence_states_at_300_K_per_cm3": 1.1e+21, "valence_top_at": "near k = (0, 0, 0.5)", "distance_to_the_next_valence_band_eV": 0.0}, "ground_state": {"method": "r²SCAN", "program": "dft", "energy_above_hull_meV_per_atom": 0, "magnetic_order": "none"}, "notes_on_the_results": {"notes": ["Two bands meet at the valence top, to within 5 meV.", "HSE06 puts the conduction bottom at zone-boundary point k = (0, 0, 1), so the electrons' masses may differ from these."], "on_the_method": {"known_error": "We have no test on bands as narrow as its electrons' and holes', whose masses depend strongly on the functional, and whose real carriers often hop as small polarons."}}, "run_times": {"this_property": ["r²SCAN single point with band energies, 3 runs (12 atoms, 4×4×4 k-mesh): from 12 s (bands at 2 k-points) to 35 s (bands at 49 k-points) on 4 vCPUs (Intel Xeon), summing to 69 s.", "r²SCAN single point with band energies, 4 runs (12 atoms, 4×4×4 k-mesh): from 12 s (bands at 287 k-points) to 27 s (bands at 258 k-points) on 16 vCPUs, summing to 83 s.", "BoltzTraP2, band interpolation and Boltzmann transport (12 atoms, 9 bands, 599 irreducible k-points): 25 s on 4 vCPUs (AMD EPYC).", "Together these used 28 vCPU-minutes."]}}